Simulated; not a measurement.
{"reaction": "[Si(C₆H₅O₂)(OH)₃] + C₆H₆O₂ ⇌ [Si(C₆H₅O₂)₂(OH)₂] + H₂O", "what": "Exchange of hydroxide, oxide or water for C₆H₆O₂, to give Si(IV) with 2 × catecholate, at a net charge of 0", "ligand": {"name": "catecholate", "as_a_neutral_molecule": "C₆H₆O₂", "SMILES_without_its_movable_protons,_and_with_its_donors_numbered": "[O-:1]c1ccccc1[O-:2]"}, "about": "An equilibrium in water at 25 °C and infinite dilution, of the sort that decides what wet etches, cleans and polishes dissolve and keep in solution. A complex here has one central atom, and is given in its lowest form found, with whatever number of bound waters that has. Ions and ligands are crossed to fill series, so many of these species would really precipitate, polymerise or react further, or form too slowly to be seen, and none of that is considered.", "series": ["Exchange of hydroxide, oxide or water for C₆H₆O₂, to give M(IV) with 2 × catecholate, at a net charge of 0", "Exchange of hydroxide, oxide or water for L, with a charge of 0, to give Si(IV) with 2 × L, at a net charge of 0", "Exchange of hydroxide, oxide or water for C₆H₆O₂, to give Si(IV) with n × catecholate, at a net charge of 0", "Exchange of hydroxide, oxide or water for C₆H₆O₂, to give Si(IV) with 2 × catecholate, at a net charge of q"], "method": {"solvent": "There are two models of the water, both inside a continuum. The fuller one gives each solute 12 explicit outer waters, beyond any that are bound to its centre. The other has no outer waters. The continuum has no hydrogen bonds, and hydrates small or highly charged ions too weakly, so without outer waters a reaction that neutralises charge is often too favourable by many powers of ten.", "structures": "The learned potential OrbMol-v2, with a cheap continuum and corrections from DFT, searched the number of bound waters, the donors, the protons' places, the shape and the conformation. The lowest forms were then relaxed in B3LYP-D4 by PySCF, in C-PCM water with SMD's radii, with def2-SVP on H to F, def2-TZVP on heavier atoms (less the main groups' f functions), and diffuse functions on N, chalcogens and halogens. They were ranked by their free energy in ωB97M-V, the main method, less 8 kJ/mol for each bound water, which is our estimate of its gain from outer waters. The lowest was given outer waters, as were any close second and any likely form with one or two more bound waters, which may last only among outer ones. The lowest of those was then taken, by that method and the potential's vibrations, or by DFT's own where those were in doubt. It's used in every method. The model with no outer waters uses the form from which that cluster was begun, which needn't be its own lowest. Except under its clusters, a species is described below as it is with no outer waters.", "outer_waters": "The learned potential searched about 250 arrangements of the outer waters on that form, and B3LYP-D4 relaxed the whole of the likeliest cluster in which the solute keeps its protons and ligands. Its vibrations are from one-sided differences of DFT's forces, less the potential's estimate of their anharmonic error. A solute X has the chemical potential of X(H₂O)₁₂, less that of (H₂O)₁₂ at a twelfth of the liquid's concentration. One minimum so stands for the liquid's many arrangements. Bound waters may come off as it relaxes, which leaves more than 12 outer ones, and those further ones are subtracted at water's own chemical potential. The solute's conformation isn't searched again among the waters, so it may keep an inner hydrogen bond that they would really open. A free ligand, or an ion with only water's ligands, usually has the mean of two or three independent searches. Any CCSD(T) value with outer waters is ωB97M-V's, plus what CCSD(T) changes in the reaction without them, in which each proton is for this counted as H₃O⁺ less H₂O. There is none if a species has another form among the waters.", "free_energies": "All methods share the terms for nuclear motion: a rigid rotor with B3LYP-D4's unscaled harmonic vibrations, from differences of its forces, with Grimme's free-rotor entropy for modes under about 100 cm⁻¹. Small imaginary wavenumbers, which waters' nearly free turns often give, count as real. The terms include the spin's multiplicity and the symmetry number, which for a complex and its clusters is that of its donors on the nearest ideal polyhedron, halved if it's chiral and its ligand isn't. A linear complex has the whole molecule's, if that is larger. Other forms, conformers and orbital degeneracy aren't counted. Solutes are at 1 mol/L, and water is the pure liquid.", "energies": "Final energies are single points by PySCF, in the def2-TZVPD basis with density fitting, in SMD's continuum of water at 25 °C, with SMD18's radii for Br and I and at least 2 Å for each metal. Elements past Kr have def2's scalar-relativistic core potentials, and there is no other relativity, no spin–orbit coupling and no counterpoise correction. The second continuum is C-PCM, with 1.2 times the van der Waals radii (1.32 Å for H, and at least 2.4 Å for metals) and no surface tensions. The values in a vacuum are on the same structures. There most ions with two or more negative charges don't bind their last electrons, which only the basis holds in.", "water": "With outer waters, a water molecule's chemical potential is the step from (H₂O)₁₂ to (H₂O)₁₃, by the means of about 16 searches of each. Without them, it's that of one molecule in the continuum, at 55.34 mol/L.", "properties": "Charges, spins and Wiberg's bond orders are of ωB97M-V's orbitals in SMD, in intrinsic atomic orbitals that are built on the free atoms' Hartree–Fock orbitals. The frontier levels are that calculation's too, where the lowest empty one is often a diffuse state, and the dipole is about the centre of mass.", "tests": "Of 464 species that were searched again with twice the starts, 13 came out over 14 kJ/mol lower with outer waters, which is 2.5 powers of ten in a constant, and 13 as much higher. The largest fall was 25 kJ/mol. Of 925 searches of outer waters on ions that had several, 1 ended over 25 kJ/mol above their middle one, or the lower of two. Such a stray is left out, but wouldn't be noticed in a complex with a ligand, which nearly always has only one. In 189 reactions with no outer waters, ωB97M-V/def2-QZVPPD was 2.9 kJ/mol from the main method on average (4.2% of their free energies' mean size). In 189 reactions with no outer waters, ωB97M-V by Psi4 was 0.9 kJ/mol from the main method on average (1.3% of their free energies' mean size).", "runs": "The runs below include those on rival forms, whose warnings needn't apply to the forms that are used."}, "results": [{"model": "with 12 outer waters", "equation": "[Si(C₆H₅O₂)(OH)₃] + C₆H₆O₂ ⇌ [Si(C₆H₅O₂)₂(OH)₂] + H₂O", "known_error": "We found too few measured constants of this sort to check it. As a rough guide, this is the check of our binding constants. Against 553 binding constants that were measured, or follow from measured constants, ωB97M-V's values with 12 outer waters were 2.5 powers of ten off on average (50% of their mean size), with a mean error of +1.8.", "scatter": "Independent searches of one solute's outer waters scatter by about 6 kJ/mol, which here is a standard deviation of about 1.5 in the value.", "log₁₀ K of exchange": {"ωB97M-V": -2.7, "PBE0-D3(BJ)": -2.8, "r²SCAN-D4": -3.7}, "agreement": "The 3 methods agree in sign, and span 1.0, or 37% of ωB97M-V's value. They share the structures and the model of the water, whose errors aren't in that spread."}, {"model": "with no outer waters", "equation": "[Si(C₆H₅O₂)(OH)₃] + C₆H₆O₂ ⇌ [Si(C₆H₅O₂)₂(OH)₂] + H₂O", "known_error": "We found too few measured constants of this sort to check it. As a rough guide, this is the check of our binding constants. Against 553 binding constants that were measured, or follow from measured constants, ωB97M-V's values with no outer waters were 9.3 powers of ten off on average (185% of their mean size), with a mean error of +9.3.", "log₁₀ K of exchange": {"ωB97M-V": -1.9, "PBE0-D3(BJ)": -2.8, "r²SCAN-D4": -2.8, "LC-ωPBE-D3(BJ)": -1.6}, "agreement": "The 4 methods agree in sign, and span 1.2, or 63% of ωB97M-V's value. They share the structures and the model of the water, whose errors aren't in that spread.", "in_another_continuum": {"ωB97M-V in C-PCM": -2.6}}], "free_energy's_parts_kJ_per_mol": {"ωB97M-V energy in a vacuum": -17.8, "ωB97M-V SMD solvation": 4.2, "B3LYP-D4 nuclear motion, with spin and symmetry": 24.7, "total with no outer waters": 11.1, "ωB97M-V change to the model with outer waters": 4.4, "total with 12 outer waters": 15.5}, "species": [{"species": "[Si(C₆H₅O₂)(OH)₃]", "spin": "singlet", "coordination_number": 4, "shape": "tetrahedral", "bonds_to_the_centre": [{"donor": "phenolic O of C₆H₅O₂", "B3LYP-D4_lengths_Å": [1.644], "ωB97M-V_bond_orders": [0.68]}, {"donor": "OH", "B3LYP-D4_lengths_Å": [1.628, 1.635, 1.636], "ωB97M-V_bond_orders": [0.76, 0.75, 0.75]}], "ωB97M-V_charges_e": {"Si": 1.95, "C₆H₅O₂": -0.47, "OH, on average": -0.49}, "the_ligands'_movable_protons_are_on": {"phenolic O": 1}, "most_positive_proton": {"on": "O", "ωB97M-V_charge_e": 0.43, "B3LYP-D4_bond_length_Å": 0.97}, "ωB97M-V_levels_eV": {"highest filled": -8.498, "lowest empty": 0.667}, "ωB97M-V_dipole_D": 6.93, "ωB97M-V_SMD_solvation_energy_kJ_per_mol": -75.9, "B3LYP-D4_zero_point_energy_kJ_per_mol": 372.4, "symmetry_number": 3, "searched": {"relaxations by the learned potential": 528, "constitutions ranked by DFT": 28, "forms that DFT began to relax": 10}, "its_clusters_with_outer_waters": [{"hydrogen_bonds_given_to_the_outer_waters": 3, "hydrogen_bonds_taken_from_them": 4, "ωB97M-V_charge_on_them_e": 0.12, "B3LYP-D4_bonds_to_the_centre_Å": {"phenolic O of C₆H₅O₂": [1.647], "OH": [1.62, 1.631, 1.643]}, "ωB97M-V_chemical_potential_less_that_with_no_outer_waters_kJ_per_mol": 1.2}]}, {"species": "C₆H₆O₂", "spin": "singlet", "the_ligands'_movable_protons_are_on": {"phenolic O": 2}, "most_positive_proton": {"on": "O", "ωB97M-V_charge_e": 0.426, "B3LYP-D4_bond_length_Å": 0.97}, "ωB97M-V_most_negative_donor's_charge_e": -0.57, "ωB97M-V_levels_eV": {"highest filled": -8.312, "lowest empty": 1.026}, "ωB97M-V_dipole_D": 3.54, "ωB97M-V_SMD_solvation_energy_kJ_per_mol": -33.1, "B3LYP-D4_zero_point_energy_kJ_per_mol": 284.4, "symmetry_number": 1, "searched": {"relaxations by the learned potential": 132, "constitutions ranked by DFT": 1, "forms that DFT began to relax": 2}, "its_clusters_with_outer_waters": [{"hydrogen_bonds_given_to_the_outer_waters": 2, "hydrogen_bonds_taken_from_them": 3, "ωB97M-V_charge_on_them_e": 0.05, "ωB97M-V_chemical_potential_less_that_with_no_outer_waters_kJ_per_mol": 5.6}, {"hydrogen_bonds_given_to_the_outer_waters": 2, "hydrogen_bonds_taken_from_them": 3, "ωB97M-V_charge_on_them_e": 0.03, "ωB97M-V_chemical_potential_less_that_with_no_outer_waters_kJ_per_mol": 10.7}, {"hydrogen_bonds_given_to_the_outer_waters": 2, "hydrogen_bonds_taken_from_them": 3, "ωB97M-V_charge_on_them_e": 0.04, "ωB97M-V_chemical_potential_less_that_with_no_outer_waters_kJ_per_mol": 4.7}]}, {"species": "[Si(C₆H₅O₂)₂(OH)₂]", "spin": "singlet", "coordination_number": 4, "shape": "tetrahedral", "bonds_to_the_centre": [{"donor": "phenolic O of C₆H₅O₂", "B3LYP-D4_lengths_Å": [1.64, 1.65], "ωB97M-V_bond_orders": [0.7, 0.68]}, {"donor": "OH", "B3LYP-D4_lengths_Å": [1.623, 1.624], "ωB97M-V_bond_orders": [0.78, 0.78]}], "ωB97M-V_charges_e": {"Si": 1.95, "C₆H₅O₂, on average": -0.5, "OH, on average": -0.48}, "the_ligands'_movable_protons_are_on": {"phenolic O": 2}, "most_positive_proton": {"on": "O", "ωB97M-V_charge_e": 0.432, "B3LYP-D4_bond_length_Å": 0.969}, "ωB97M-V_levels_eV": {"highest filled": -8.344, "lowest empty": 0.72}, "ωB97M-V_dipole_D": 3.18, "ωB97M-V_SMD_solvation_energy_kJ_per_mol": -73.9, "B3LYP-D4_zero_point_energy_kJ_per_mol": 598.2, "symmetry_number": 2, "searched": {"relaxations by the learned potential": 792, "constitutions ranked by DFT": 47, "forms that DFT began to relax": 12}, "B3LYP-D4_harmonic_wavenumbers_cm⁻¹": "34 43 63 64 71 93 154 173 192 198 224 253 263 285 309 328 335 370 383 413 424 445 470 486 504 527 561 571 576 588 596 692 728 755 758 770 771 797 822 834 840 881 883 888 942 965 967 969 976 1009 1010 1049 1052 1106 1109 1148 1148 1168 1180 1235 1253 1289 1299 1306 1319 1379 1387 1487 1494 1531 1538 1650 1654 1657 1660 3182 3185 3191 3194 3201 3201 3207 3209 3727 3769 3776 3812", "B3LYP-D4_atoms_Å": "Si 0.000 0.000 0.000; O 2.825 -2.528 1.424; C 3.290 -1.825 0.356; C 4.425 -2.266 -0.328; C 4.898 -1.548 -1.431; C 4.245 -0.385 -1.851; C 3.108 0.061 -1.168; C 2.631 -0.661 -0.076; O 1.498 -0.298 0.623; H 4.925 -3.176 0.011; H 5.785 -1.901 -1.961; H 4.616 0.180 -2.709; H 2.583 0.966 -1.482; O -0.439 -2.949 0.662; C 0.239 -3.264 -0.480; C 0.843 -4.506 -0.694; C 1.541 -4.751 -1.880; C 1.634 -3.757 -2.861; C 1.033 -2.514 -2.648; C 0.343 -2.264 -1.463; O -0.232 -1.030 -1.255; H 0.765 -5.271 0.082; H 2.012 -5.724 -2.035; H 2.179 -3.945 -3.788; H 1.104 -1.714 -3.388; O -0.153 1.470 -0.671; O -1.072 -0.120 1.214; H 2.002 -2.117 1.740; H -0.395 -3.681 1.298; H -0.234 2.256 -0.109; H -1.153 -1.000 1.619", "its_clusters_with_outer_waters": [{"hydrogen_bonds_given_to_the_outer_waters": 4, "hydrogen_bonds_taken_from_them": 5, "ωB97M-V_charge_on_them_e": 0.12, "B3LYP-D4_bonds_to_the_centre_Å": {"phenolic O of C₆H₅O₂": [1.643, 1.645], "OH": [1.612, 1.632]}, "ωB97M-V_chemical_potential_less_that_with_no_outer_waters_kJ_per_mol": 3.6}], "the_first_cluster's_B3LYP-D4_atoms_Å": "Si 0.000 0.000 0.000; O 2.942 -2.209 1.479; C 3.364 -1.611 0.331; C 4.496 -2.116 -0.317; C 4.943 -1.539 -1.508; C 4.269 -0.444 -2.059; C 3.142 0.071 -1.411; C 2.689 -0.512 -0.228; O 1.586 -0.037 0.436; H 5.013 -2.972 0.123; H 5.826 -1.948 -2.005; H 4.617 0.011 -2.988; H 2.597 0.926 -1.819; O -1.020 -3.126 0.743; C -0.092 -3.466 -0.193; C 0.471 -4.745 -0.275; C 1.400 -5.042 -1.277; C 1.758 -4.069 -2.216; C 1.194 -2.793 -2.142; C 0.285 -2.486 -1.129; O -0.264 -1.227 -1.060; H 0.170 -5.501 0.453; H 1.831 -6.045 -1.330; H 2.477 -4.299 -3.005; H 1.466 -2.013 -2.854; O -0.471 1.316 -0.803; O -0.797 -0.095 1.420; H 2.101 -1.849 1.850; H -0.908 -3.654 1.577; H -0.990 2.065 -0.346; H -0.379 -0.732 2.070; O -2.463 0.774 -2.718; H -2.750 1.618 -3.097; H -1.710 1.003 -2.131; O 3.328 -4.964 1.600; H 3.175 -3.992 1.585; H 3.119 -5.247 0.696; O -0.481 -4.172 3.125; H 0.185 -4.913 3.182; H -1.182 -4.379 3.762; O -3.537 -2.831 -0.387; H -4.176 -3.314 0.159; H -2.674 -2.940 0.073; O -3.367 1.013 1.405; H -3.797 0.591 0.614; H -2.520 0.529 1.502; O -0.480 4.230 2.337; H -0.926 4.925 2.846; H -0.554 3.412 2.894; O -4.288 -0.203 -0.837; H -3.676 0.134 -1.531; H -4.018 -1.140 -0.689; O 1.388 -6.088 3.145; H 1.773 -6.259 4.018; H 2.123 -5.694 2.608; O -1.947 3.125 0.293; H -1.463 3.593 1.017; H -2.559 2.498 0.746; O -0.781 1.848 3.630; H -0.721 1.249 2.862; H -1.742 1.854 3.851; O 0.656 -1.697 2.951; H 0.903 -1.324 3.811; H 0.266 -2.587 3.139; O -3.551 1.907 3.974; H -3.915 1.233 4.567; H -3.679 1.546 3.065"}], "run_times": ["a search by a learned potential (OrbMol-v2, with a cheap continuum), with single points by B3LYP-D4 in C-PCM water in PySCF, 3 runs (3 to 26 atoms): 18 to 384 s each on 8 vCPUs (AMD EPYC).", "relaxation of the likeliest forms by B3LYP-D4 in C-PCM water, in PySCF, 3 runs (20 to 23 atoms): 124 to 307 s each on 8 vCPUs (AMD EPYC, Intel Xeon).", "a search by a learned potential (OrbMol-v2, with a cheap continuum), with single points and forces by B3LYP-D4 in C-PCM water in PySCF, 2 runs (26 atoms): 333 to 524 s each on 8 vCPUs (AMD EPYC, Intel Xeon).", "relaxation of the likeliest forms by B3LYP-D4 in C-PCM water, in PySCF, 2 runs (3 to 14 atoms): 17 to 51 s each on 4 vCPUs (AMD EPYC).", "vibrations by B3LYP-D4 in C-PCM water, in PySCF, 2 runs (3 to 14 atoms): 5 to 352 s each on 4 vCPUs (AMD EPYC).", "def2-TZVPD single points in PySCF, in four functionals in SMD water, and in ωB97M-V also in C-PCM and a vacuum, 9 runs (3 to 20 atoms): 11 to 659 s each on 4 vCPUs (AMD EPYC, Intel Xeon).", "vibrations by B3LYP-D4 in C-PCM water, in PySCF, 2 runs (20 to 31 atoms): 350 to 1,657 s each on 16 vCPUs (AMD EPYC).", "a search for forms with more bound waters by a learned potential (OrbMol-v2, with a cheap continuum), with single points by B3LYP-D4 in C-PCM water in PySCF, 2 runs (26 to 37 atoms): 131 to 317 s each on 8 vCPUs (AMD EPYC).", "a search of outer waters by a learned potential (OrbMol-v2, with a cheap continuum), 5 runs (50 to 67 atoms): 992 to 2,028 s each on 32 vCPUs (AMD EPYC).", "relaxation with outer waters by B3LYP-D4 in C-PCM water, in PySCF, 4 runs (50 to 56 atoms): 470 to 749 s each on 16 vCPUs (AMD EPYC, Intel Xeon).", "vibrations with outer waters by B3LYP-D4 in C-PCM water, in PySCF, 12 runs (50 to 67 atoms): 1,084 to 4,197 s each on 32 vCPUs (AMD EPYC, Intel Xeon).", "def2-TZVPD single points in PySCF, in three functionals in SMD water (56 atoms): 846 s on 32 vCPUs (AMD EPYC).", "def2-TZVPD single points in PySCF, in three functionals in SMD water, 3 runs (50 atoms): 753 to 996 s each on 16 vCPUs (AMD EPYC, Intel Xeon).", "a search by a learned potential (OrbMol-v2, with a cheap continuum), with single points by B3LYP-D4 in C-PCM water in PySCF (37 atoms): 851 s on 16 vCPUs (AMD EPYC).", "relaxation of the likeliest forms by B3LYP-D4 in C-PCM water, in PySCF, 2 runs (31 to 34 atoms): 681 to 698 s each on 16 vCPUs (Intel Xeon).", "a search by a learned potential (OrbMol-v2, with a cheap continuum), with single points and forces by B3LYP-D4 in C-PCM water in PySCF, 2 runs (37 atoms): 893 to 966 s each on 16 vCPUs (Intel Xeon).", "def2-TZVPD single points in PySCF, in four functionals in SMD water, and in ωB97M-V also in C-PCM and a vacuum, 7 runs (28 to 31 atoms): 937 to 1,668 s each on 8 vCPUs (AMD EPYC, Intel Xeon).", "relaxation with outer waters by B3LYP-D4 in C-PCM water, in PySCF (67 atoms): 905 s on 32 vCPUs (AMD EPYC).", "def2-TZVPD single points in PySCF, in three functionals in SMD water (67 atoms): 1,389 s on 60 vCPUs (AMD EPYC)."]}